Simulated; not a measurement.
{"formula": "Pb5(PO4)3Cl", "space_group": "P6_3/m", "property": "the electronic and static permittivities, Born charges and optical vibrations at Γ", "method": {"name": "the dielectric response, starting from the crystal as relaxed in r²SCAN+D4", "program": "our DFT code", "run_in": "r²SCAN+D4", "as_run": ["Our DFT code calculated the response to a field by perturbation theory in r²SCAN, and the vibrations at Γ from displacements in r²SCAN+D4, for the relaxed crystal."], "by_quantity": ["birefringence: r²SCAN, of the electrons alone, at long wavelengths; in size", "electronic permittivity: r²SCAN", "refractive index: r²SCAN, of the electrons alone, at long wavelengths"], "in_general": "Perturbation theory gives the electronic permittivity and, except in most magnets, the Born charges. Where it can't take the ground state's functional, another stands in. Harmonic vibrations give the ions' part. Against measurements, r²SCAN's electronic permittivity was typically 5% off (HSE06's 2%), at worst 31% high or 66% low, and the top frequency 3%. Across 120 crystals, r²SCAN's static permittivity was typically 4% off below 20, and 21% above. Our DFT code gives the electrons' response and force constants. A repeat uses VASP. Our own scripts take slopes where runs give only forces or Berry phases, impose symmetry and sum rules, find the modes, and apply Gonze and Lee's formulas."}, "notes": ["Our DFT code calculated the response to a field by perturbation theory in r²SCAN, and the vibrations at Γ from displacements in r²SCAN+D4, for the relaxed crystal."], "caution": "Some of these results are doubtful; see the notes after them.", "structure": {"cell": {"a": 10.026, "c": 7.317}, "sites": [["Pb", "4f", "1/3", "2/3", 0.0039], ["Pb", "6h", 0.2542, 0.0026, 0.25], ["P", "6h", 0.411, 0.378, 0.25], ["O", "6h", 0.1425, 0.6566, 0.25], ["O", "6h", 0.5261, 0.1171, 0.25], ["O", "12i", 0.0893, 0.3626, 0.5796], ["Cl", "2b", 0, 0, 0]], "relaxed_in": "r²SCAN+D4", "starting_structure": "a measured one from the Crystallography Open Database"}, "values": {"electronic_permittivity": "4.12 (in r²SCAN)", "static_permittivity": null, "refractive_index": "2.029 (in r²SCAN)", "birefringence": "0.003 (in r²SCAN)", "lowest_optical_vibration_at_Γ_in_cm⁻¹": -46, "highest_vibration_at_Γ_without_the_longitudinal_shift_in_cm⁻¹": 1076, "highest_vibration_at_Γ_with_the_longitudinal_shift_in_cm⁻¹": 1077}, "notes_on_the_results": {"notes": ["Electronic permittivity ε∞, with the ions held: 4.11 in the plane of a and b and 4.13 along c, with a mean of 4.12. Well below the gap and above the vibrations, the mean gives a refractive index of 2.029, and the birefringence is 0.003, with the higher index for a field along c.", "Born charges in e, as means over directions, with their range over an element's sites: Pb +3.48, P +3.72, O −2.35 to −2.19, Cl −1.83.", "The static permittivity is too unsure to count as a result. A vibration at Γ is imaginary, at 46i cm⁻¹, so in r²SCAN+D4 the crystal would distort, unless zero-point motion or heat holds it. The ions' response holds only at a minimum. Moving the atoms along the vibration at 46i cm⁻¹ would lower the space group to P6_3. From the electrons and the real vibrations alone, the static permittivity would be 26.9 in the plane of a and b and 28.5 along c, with a mean of 27.4.", "Optical vibrations at Γ, without the longitudinal shift, run from 46i to 1076 cm⁻¹, and number 123. Other imaginary ones lie at 23i cm⁻¹. The lowest one's kinetic energy is 48% Pb, 42% O and 11% P, and the highest one's 55% O and 45% P. With the field that a long polar wave brings, the highest frequency in any direction is 1077 cm⁻¹.", "By site, the lowest vibration's kinetic energy is 40% Pb2, 39% O3 and 11% P."], "on_the_method": {"caveats": ["The static permittivity is too unsure to count as a result. A vibration at Γ is imaginary, at 46i cm⁻¹, so in r²SCAN+D4 the crystal would distort, unless zero-point motion or heat holds it.", "Other imaginary ones lie at 23i cm⁻¹."]}}, "run_times": {"this_calculation": ["Our DFT code, r²SCAN+D4 finite-difference Γ-point phonons with their ground state (42 atoms, 36 k-points): 9.3 min on 16 vCPUs (Intel Xeon).", "Our DFT code, r²SCAN DFPT permittivity and Born charges with their ground state (42 atoms, 36 k-points, further k-points of its own for the field's response): 45 s on 16 vCPUs (AMD EPYC).", "Together these used 2.7 vCPU-hours."]}}